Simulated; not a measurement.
{"formula": "Mn2Ir", "space_group": "Cmcm", "property": "shifts of the vibrations at Γ with pressure", "method": {"name": "harmonic modes at Γ, from force constants by displacements in r²SCAN, in cells with 2% less and more volume, with the shape and atoms relaxed, in the same magnetic order", "program": "The DFT code, with our own scripts for the modes and their slopes", "known_error": "In our only test on a metal, Sb, the slope was nearly twice the measured one, while in 14 insulators without moments, half of 62 measured slopes, all under 10 cm⁻¹ per GPa, were met within 0.4."}, "notes": ["A Grüneisen parameter is −d ln ν/d ln V, and a slope is that times the frequency over the bulk modulus, both at zero pressure and 0 K.", "In our tests, two codes' Grüneisen parameters differed by up to 0.15 for lines above 170 cm⁻¹, and mostly by up to 0.4 for those from 90 to 150, and none under 90 was compared. For a line near 90 cm⁻¹ that pressure softens fast, they were −5.9 and −4.4.", "In our tests on 20 non-magnetic metals in r²SCAN, 1.5 times the k-points along each axis changed the highest line's Grüneisen parameter by 3% or less in 18, and by 10 and 14% in the other two.", "The k-points can move a metal's low modes far: in our tests a denser mesh raised one by half in one metal, and made a large imaginary one real in another.", "The values leave out spin–orbit coupling.", "The remaining notes are on the crystal's structure and ground state.", "r²SCAN can give a metal moments that are too large, or that the real one lacks, and can choose the wrong order.", "r²SCAN's large moments on Mn made several metals' volumes over 5% too large in our tests."], "caution": "Some of these results are doubtful; see the notes after them.", "values": {"highest_mode_slope_cm-1_per_GPa": 2.8, "highest_mode_gruneisen_parameter": 1.71, "least_gruneisen_parameter_of_modes_from_50_cm-1": 1.44, "modes": [{"frequency_cm-1": 117, "symmetry": "B3g", "allowed_in": "Raman", "gruneisen_parameter": 2.1, "slope_cm-1_per_GPa": 1.6, "kinetic_energy_and_motion": "Ir 90%"}, {"frequency_cm-1": 127, "symmetry": "B1g", "allowed_in": "Raman", "gruneisen_parameter": 1.5, "slope_cm-1_per_GPa": 1.2, "kinetic_energy_and_motion": "Ir 97%"}, {"frequency_cm-1": 137, "symmetry": "B1u", "allowed_in": "infrared", "gruneisen_parameter": 1.9, "slope_cm-1_per_GPa": 1.7, "kinetic_energy_and_motion": "Mn 79%, Ir 21%"}, {"frequency_cm-1": 147, "symmetry": "Ag", "allowed_in": "Raman", "gruneisen_parameter": 2.1, "slope_cm-1_per_GPa": 2.0, "kinetic_energy_and_motion": "Ir 95%"}, {"frequency_cm-1": 172, "symmetry": "B2u", "allowed_in": "infrared", "gruneisen_parameter": 1.72, "slope_cm-1_per_GPa": 1.9, "kinetic_energy_and_motion": "Mn 67%, Ir 33%"}, {"frequency_cm-1": 179, "symmetry": "B3u", "allowed_in": "infrared", "gruneisen_parameter": 1.75, "slope_cm-1_per_GPa": 2.0, "kinetic_energy_and_motion": "Mn 74%, Ir 26%"}, {"frequency_cm-1": 199, "symmetry": "B1g", "allowed_in": "Raman", "gruneisen_parameter": 2.07, "slope_cm-1_per_GPa": 2.6, "kinetic_energy_and_motion": "Mn 99%"}, {"frequency_cm-1": 201, "symmetry": "B1u", "allowed_in": "infrared", "gruneisen_parameter": 2.18, "slope_cm-1_per_GPa": 2.8, "kinetic_energy_and_motion": "Mn 85%, Ir 15%"}, {"frequency_cm-1": 209, "symmetry": "Ag", "allowed_in": "Raman", "gruneisen_parameter": 1.79, "slope_cm-1_per_GPa": 2.4, "kinetic_energy_and_motion": "Mn 96%"}, {"frequency_cm-1": 212, "symmetry": "B3g", "allowed_in": "Raman", "gruneisen_parameter": 1.44, "slope_cm-1_per_GPa": 1.9, "kinetic_energy_and_motion": "Mn 98%"}, {"frequency_cm-1": 230, "symmetry": "B3u", "allowed_in": "infrared", "gruneisen_parameter": 1.97, "slope_cm-1_per_GPa": 2.9, "kinetic_energy_and_motion": "Mn 89%"}, {"frequency_cm-1": 243, "symmetry": "Ag", "allowed_in": "Raman", "gruneisen_parameter": 1.45, "slope_cm-1_per_GPa": 2.2, "kinetic_energy_and_motion": "Mn 100%"}, {"frequency_cm-1": 250, "symmetry": "B3g", "allowed_in": "Raman", "gruneisen_parameter": 1.69, "slope_cm-1_per_GPa": 2.7, "kinetic_energy_and_motion": "Mn 92%"}, {"frequency_cm-1": 255, "symmetry": "B1g", "allowed_in": "Raman", "gruneisen_parameter": 1.55, "slope_cm-1_per_GPa": 2.5, "kinetic_energy_and_motion": "Mn 99%"}, {"frequency_cm-1": 258, "symmetry": "B2u", "allowed_in": "infrared", "gruneisen_parameter": 1.71, "slope_cm-1_per_GPa": 2.8, "kinetic_energy_and_motion": "Mn 97%"}], "bulk_modulus_GPa": 157, "percent_change_of_axes_for_1_percent_of_volume": {"a": 0.33, "b": 0.31, "c": 0.36}}, "structure": {"cell": {"a": 3.748, "b": 11.653, "c": 3.797}, "sites": [["Mn", "4c", 0, 0.0782, 0.25], ["Mn", "4c", 0, 0.7531, 0.25], ["Ir", "4c", 0, 0.4144, 0.25]], "relaxed_in": "r²SCAN", "starting_structure": "a calculated one from the Alexandria database"}, "ground_state": {"method": "r²SCAN", "program": "dft", "energy_above_hull_meV_per_atom": 12, "magnetic_order": "antiferromagnetic"}, "notes_on_the_results": {"notes": ["If it's really a metal, free electrons largely hide the infrared lines.", "A separate calculation of its harmonic spectrum, by frozen waves, found no imaginary mode at its own wavevectors.", "The remaining notes are on the crystal's structure and ground state.", "The crystal lies 12 meV per atom above another structure of this formula, one from our own calculations in space group Cmmm."]}, "run_times": {"this_property": ["r²SCAN relaxation in a fixed cell, 6 runs (6 atoms, 972 k-points, spin-polarised): from 14 s (2 steps) to 36 s (4 steps) on 16 vCPUs (AMD EPYC), summing to 2.5 min.", "r²SCAN finite-difference Γ-point phonons with their ground state, 3 runs (6 atoms, 972 k-points, spin-polarised): 9.2 to 10 min each on 16 vCPUs (AMD EPYC), summing to 30 min.", "Together these used 8.5 vCPU-hours."]}}